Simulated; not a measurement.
{"formula": "V6MnIn", "space_group": "Pm-3", "property": "optical response and colour of a metal", "method": {"name": "r²SCAN", "program": "dft", "known_error": "In our tests on 21 metals, its reflectance near 633 nm missed the measured one by 4 percentage points in the median, but by 19 to 28 in copper, TiN and AuAl₂, and in an earlier test by 38 in VN."}, "notes": ["The spectrum is that of independent particles, without local fields or spin–orbit coupling. The free electrons' damping isn't calculated, but taken as 0.1 eV. The transitions between bands are smeared by 0.1 eV, and their lifetimes, which would smooth peaks and dips, are left out.", "A reflectance is a flat surface's at normal incidence, and the colour is that of its mirror reflection in daylight. They and ε are means over polarisations. The film is free-standing and has that mean ε, and the sunlight is AM1.5G. The sphere is far smaller than the wavelength, and a value for a range is a mean over photon energy.", "These are the figures of the magnetic order that is given, and can change much with that order. The plasma energy and colour can be far off if the moments are false.", "The lowest plasmon is taken as the first energy at which ε₁ rises through zero with an ε₂ under 2, or under 5 if that zero is sharp. The strongest peak of energy loss can lie far higher. Over 8 eV ε₁ often grazes zero, so the plasmon can be many eV wide, and another zero could have counted. Its energy hasn't been tested against measurement.", "The remaining notes are on the crystal's structure and ground state.", "r²SCAN can give a metal moments that are too large, or that the real one lacks, and can choose the wrong order."], "structure": {"cell": {"a": 4.833}, "sites": [["V", "6f", 0.2363, 0, 0.5], ["Mn", "1a", 0, 0, 0], ["In", "1b", 0.5, 0.5, 0.5]], "relaxed_in": "r²SCAN", "starting_structure": "a guess, made by putting other elements into a known structure and scaling its cell"}, "values": {"unscreened_plasma_energy_of_free_electrons_eV": 2.8, "lowest_plasmon_eV": 19.52, "interband_onset_eV": null, "reflectance_percent": {"450 nm": 56, "550 nm": 60, "633 nm": 65, "650 nm": 66}, "permittivity_at_633_nm": {"ε1": -8.6, "ε2": 27}, "interband_ε2": {"0.5 eV": 98, "0.75 eV": 81, "1 eV": 62, "1.25 eV": 45, "1.5 eV": 46, "2 eV": 26, "3 eV": 20, "5 eV": 7.3}, "plasmonic_quality_−ε1/ε2_at_633_nm": 0.31, "colour_CIELAB": {"L*": 82, "a*": 2, "b*": 4, "C*": 4}, "sunlight_absorbed_by_an_opaque_piece_percent": 35, "daylight_through_a_10_nm_film_percent": 18, "absorption_of_a_small_sphere_in_water_um2_per_um3": {"400 to 700 nm": 12, "700 to 1350 nm": 3.1}, "mean_interband_ε2_from_800_to_2500_nm": 64}, "ground_state": {"method": "r²SCAN", "program": "dft", "energy_above_hull_meV_per_atom": 95, "magnetic_order": "ferrimagnetic"}, "notes_on_the_results": {"notes": ["The mean ε₁ first rises through zero at 0.36 eV, but with an ε₂ of 132 that is too damped to count as a plasmon. The lowest zero that is sharp, or has little loss, is the plasmon at 19.52 eV.", "The mean ε₂ of the transitions between bands is already over 1 at 0.3 eV, the lowest energy that is looked at, so no onset is given. A clear window, in which it stays under 1 just above the plasmon, is looked for only where the plasmon lies under 5 eV.", "The absorption of a small sphere of it in water has no strong, clear peak between 0.5 and 5 eV, but rises to 62 μm² per μm³ by 5 eV. The sphere's plasmon needs ε₁ near −3.5 and a small ε₂."]}, "run_times": {"this_property": ["r²SCAN single point with independent-particle optics (8 atoms, 864 k-points, 126 bands, k·p interpolation between the k-points, spin-polarised): 1.9 min on 4 vCPUs (AMD EPYC)."]}}